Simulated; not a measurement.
{"formula": "C16H20Cl2CuN4O10", "space_group": "P-1", "property": "orbital make-up of the electronic states", "method": {"name": "r²SCAN+rVV10, with Löwdin's projections of the states", "program": "our DFT code", "known_error": "In our tests on 61 crystals, our DFT code and VASP agreed within 0.05 eV on a centre and 1 point on a share nine times in ten, but another choice of orbitals often changes a share by 10 to 60% of itself, and typically moves a centre by 0.1 eV, or by 0.3 for an early metal's d and 0.7 for a metal's p."}, "notes": ["Our DFT code projects the states on free atoms' orbitals, made orthogonal by Löwdin's method, and our own script averages over energy, so counts and shares are approximate.", "A shell's centre is the mean energy of the middle 80% of its filled states, over all its element's atoms, and its marks are the means around their 10% and 90% points. Its count includes its share of the bonds, so a formally empty shell has one too.", "Energies are from the valence-band top, and states are counted down to −12 eV. A shell may have gaps between its marks, so its centre is a mean and needn't be a level. Weight in a distant band can pull a mark far out, and the centre too.", "The shares of the highest filled and the lowest empty state are means over any states that are degenerate with them. Those within 0.3 eV can differ, since a flatter band nearby can outweigh that state.", "The rest of the states lies in shells that aren't named, such as most elements' outer s, or in no orbital, as between the atoms. Most metals' empty p shells aren't projected on, so their neighbours' counts and shares take in part of that weight.", "The remaining notes are on the crystal's structure and ground state.", "Without a U, the gap in r²SCAN+rVV10 of a compound with moments on an open d shell can be several times too narrow.", "r²SCAN+rVV10 can choose the wrong magnetic order, or give one to a crystal that really has none."], "caution": "Some of these results are doubtful; see the notes after them.", "values": {"filled_shells": {"N 2p": {"electrons_per_atom": 3.6, "centre_eV": -5.27, "lower_mark_eV": -10.2, "upper_mark_eV": -1.3}, "H 1s": {"electrons_per_atom": 0.6, "centre_eV": -5.58, "lower_mark_eV": -9.6, "upper_mark_eV": -3.2}, "Cu 3d": {"electrons_per_atom": 9.3, "centre_eV": -2.1, "lower_mark_eV": -4.4, "upper_mark_eV": -0.9}, "C 2p": {"electrons_per_atom": 2.7, "centre_eV": -5.04, "lower_mark_eV": -9.1, "upper_mark_eV": -1.6}, "O 2p": {"electrons_per_atom": 4.7, "centre_eV": -3.61, "lower_mark_eV": -8.2, "upper_mark_eV": -1.1}, "Cl 3p": {"electrons_per_atom": 1.4, "centre_eV": -8.09, "lower_mark_eV": -8.3, "upper_mark_eV": -6.2}}, "shares_within_0.3_eV_of_the_valence_band_top_percent": {"Cu 3d": 29, "O 2p": 26, "N 2p": 23, "C 2p": 9, "H 1s": 3, "the rest": 10}, "shares_within_0.3_eV_of_the_conduction_band_bottom_percent": {"Cu 3d": 58, "N 2p": 14, "O 2p": 13, "C 2p": 4, "H 1s": 1, "the rest": 10}, "shares_of_the_highest_filled_state_percent": {"Cu 3d": 29, "O 2p": 27, "N 2p": 24, "C 2p": 9, "H 1s": 2, "the rest": 9}, "shares_of_the_lowest_empty_state_percent": {"Cu 3d": 58, "N 2p": 13, "O 2p": 13, "C 2p": 4, "H 1s": 2, "the rest": 10}, "other_spins_edge_below_the_valence_band_top_eV": 0.6, "other_spins_edge_above_the_conduction_band_bottom_eV": 1.69, "top_and_bottom_have_opposite_spins": true}, "structure": {"cell": {"a": 7.667, "b": 8.016, "c": 8.874, "alpha": 73.62, "beta": 72.94, "gamma": 76.21}, "sites": [["N", "2i", 0.0462, 0.1766, 0.0953], ["N", "2i", 0.28, 0.9443, 0.6292], ["H", "2i", 0.1168, 0.3501, 0.5134], ["H", "2i", 0.1323, 0.5786, 0.202], ["H", "2i", 0.1808, 0.5061, 0.7068], ["H", "2i", 0.2985, 0.2156, 0.4012], ["H", "2i", 0.3231, 0.1363, 0.9784], ["H", "2i", 0.3162, 0.8105, 0.8582], ["H", "2i", 0.3317, 0.9325, 0.5125], ["H", "2i", 0.3458, 0.3241, 0.5311], ["H", "2i", 0.3935, 0.3883, 0.0454], ["H", "2i", 0.3823, 0.6813, 0.7122], ["Cu", "1a", 0, 0, 0], ["C", "2i", 0.0645, 0.5826, 0.7749], ["C", "2i", 0.0922, 0.7278, 0.815], ["C", "2i", 0.1101, 0.4633, 0.1743], ["C", "2i", 0.2166, 0.2182, 0.0491], ["C", "2i", 0.2141, 0.1046, 0.6561], ["C", "2i", 0.2459, 0.2572, 0.5153], ["C", "2i", 0.2539, 0.3597, 0.0873], ["C", "2i", 0.2779, 0.7852, 0.7584], ["O", "2i", 0.1339, 0.133, 0.7941], ["O", "2i", 0.1794, 0.7487, 0.3967], ["O", "2i", 0.3149, 0.8088, 0.1136], ["O", "2i", 0.4226, 0.915, 0.2879], ["O", "2i", 0.4837, 0.6091, 0.2941], ["Cl", "2i", 0.3493, 0.7694, 0.2737]], "relaxed_in": "r²SCAN+rVV10", "starting_structure": "a measured one from the Crystallography Open Database"}, "ground_state": {"method": "r²SCAN+rVV10", "program": "our DFT code", "energy_above_hull_meV_per_atom": 500, "magnetic_order": "ferromagnetic", "kind_of_order_is_decided_in_this_method": false}, "notes_on_the_results": {"notes": ["What a shell has below the lowest energy that is counted, as in the 2s bands of N, O and F, is left out, so its count can be short. That limit may run through a band here, so the marks and centres of N 2p may depend on it.", "The remaining notes are on the crystal's structure and ground state.", "The magnetic order is undecided, since the lowest states are too close to rank with confidence. The spins lie 7.7 Å or more apart and hardly couple, so they would be paramagnetic at all but the lowest temperatures."]}, "run_times": {"this_property": ["Our DFT code, r²SCAN+rVV10 single point with density of states (53 atoms, 48 k-points, 448-point k-mesh for the density of states, spin-polarised): 13 min on 16 vCPUs (AMD EPYC)."]}}